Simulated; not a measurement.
{"formula": "La4AuAl3", "space_group": "P4/mmm", "property": "optical response and colour of a metal", "method": {"name": "r²SCAN", "program": "dft", "known_error": "In our tests on 21 metals, its reflectance near 633 nm missed the measured one by 4 percentage points in the median, but by 19 to 28 in copper, TiN and AuAl₂, and in an earlier test by 38 in VN."}, "notes": ["The spectrum is that of independent particles, without local fields or spin–orbit coupling. The free electrons' damping isn't calculated, but taken as 0.1 eV. The transitions between bands are smeared by 0.1 eV, and their lifetimes, which would smooth peaks and dips, are left out.", "A reflectance is a flat surface's at normal incidence, and the colour is that of its mirror reflection in daylight. They and ε are means over polarisations. The film is free-standing and has that mean ε, and the sunlight is AM1.5G. The sphere is far smaller than the wavelength, and a value for a range is a mean over photon energy.", "r²SCAN misplaces the f levels of La, so the transitions from or to them are unreliable.", "The lowest plasmon is taken as the first energy at which ε₁ rises through zero with an ε₂ under 2, or under 5 if that zero is sharp. The strongest peak of energy loss can lie far higher. Over 8 eV ε₁ often grazes zero, so the plasmon can be many eV wide, and another zero could have counted. Its energy hasn't been tested against measurement."], "structure": {"cell": {"a": 3.702, "c": 16.027}, "sites": [["La", "2g", 0, 0, 0.1225], ["La", "2g", 0, 0, 0.3742], ["Au", "1c", 0.5, 0.5, 0], ["Al", "1d", 0.5, 0.5, 0.5], ["Al", "2h", 0.5, 0.5, 0.2467]], "relaxed_in": "r²SCAN", "starting_structure": "a guess, made by putting other elements into a known structure and scaling its cell"}, "values": {"unscreened_plasma_energy_of_free_electrons_eV": 3.22, "least_unscreened_plasma_energy_over_polarisations_eV": 3.15, "polarisation_of_plasmon_and_onset": "none, as they are those of the mean ε", "lowest_plasmon_eV": 11.84, "interband_onset_eV": null, "reflectance_percent": {"450 nm": 65, "550 nm": 60, "633 nm": 63, "650 nm": 63}, "permittivity_at_633_nm": {"ε1": -7.6, "ε2": 25}, "interband_ε2": {"0.5 eV": 42, "0.75 eV": 38, "1 eV": 36, "1.25 eV": 36, "1.5 eV": 33, "2 eV": 23, "3 eV": 9.5, "5 eV": 5.5}, "plasmonic_quality_−ε1/ε2_at_633_nm": 0.3, "colour_CIELAB": {"L*": 82, "a*": 2, "b*": -2, "C*": 3}, "sunlight_absorbed_by_an_opaque_piece_percent": 38, "daylight_through_a_10_nm_film_percent": 20, "width_of_hyperbolic_range_eV": 0.0, "absorption_of_a_small_sphere_in_water_um2_per_um3": {"400 to 700 nm": 16, "700 to 1350 nm": 4.0}, "mean_interband_ε2_from_800_to_2500_nm": 36}, "ground_state": {"method": "r²SCAN", "program": "dft", "energy_above_hull_meV_per_atom": 92, "magnetic_order": "none"}, "notes_on_the_results": {"notes": ["The free electrons' plasma energy is 3.22 eV (3.1 across c and 3.4 along c). The mean ε₁ first rises through zero at 0.60 eV, but with an ε₂ of 40 that is too damped to count as a plasmon. The lowest zero that is sharp, or has little loss, is the plasmon at 11.84 eV.", "Up to 8 eV, the mean ε₂ of the transitions between bands has a local peak of 6.7 at 5.3 eV. It is already over 1 at 0.3 eV, the lowest energy that is looked at, so no onset is given. A clear window, in which it stays under 1 just above the plasmon, is looked for only where the plasmon lies under 5 eV.", "Between 0.5 and 5 eV, a small sphere of it in water absorbs with its most prominent peak at 4.15 eV, where its cross-section for each volume is 83 μm² per μm³ and ε is −2.0 + 3.4i for the polarisation that absorbs most. The sphere's plasmon needs ε₁ near −3.5 and a small ε₂.", "From 4.42 eV to 5.43 eV, ε₁ is negative for one polarisation and positive for another, and that is the widest of several such stretches. But to count as hyperbolic it has to be larger in size than ε₂ in both, and no such range is 0.05 eV wide. Within that stretch it comes nearest at 4.72 eV, where ε is −1.8 + 5.5i across c and 1.4 + 4.4i along c."]}, "run_times": {"this_property": ["r²SCAN single point with independent-particle optics (8 atoms, 288 k-points, 148 bands, k·p interpolation between the k-points): 82 s on 4 vCPUs (AMD EPYC)."]}}